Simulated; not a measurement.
{"formula": "CaHfS3", "space_group": "Pnma", "property": "point defect", "of": {"defect": "Ca vacancy"}, "method": {"name": "HSE06 supercell at one k-point, with the atoms held where r²SCAN left them after a search in PBEsol, and corrected for its size", "program": "VASP 6.6.1, with our DFT code for the band gap and the permittivities, and pydefect 0.10.1 for the correction", "known_error": "This sort of defect wasn't checked systematically, but donors' levels deeper than 0.1 eV were 0.3 eV from measured ones on average, and anion vacancies' 0.5 eV."}, "notes": ["Charges from +4 to −2 were calculated, in a supercell of 60 atoms whose images lie 9.6 Å apart. There, at one mean-value k-point, away from Γ, VASP relaxed 56 defect structures with PBEsol, and then, with r²SCAN, the best at each charge that the defect held. A relaxation stops, often at its first step in the second functional, once it is predicted to gain under 4 meV more in the first or 8 meV in the second, and that gain is counted. One that runs out of steps may have up to 50 meV left. The size correction (after Kumagai and Oba) uses a static permittivity of 32 to 34 by axis.", "At a charge of 0 or above, the vacancy's holes can bond the anions around it in many ways. So further starting structures brought those anions together, or moved one towards the empty site. The most promising new structures, if any, were also relaxed in r²SCAN, and count where it finds them clearly lower. A still lower one isn't ruled out.", "Only the nearest neighbours are listed, so longer bonds may be left out.", "The remaining notes are on the crystal's structure and ground state.", "The gap in r²SCAN is typically 20 to 30% too narrow, by our tests."], "caution": "Some of these results are doubtful; see the notes after them.", "values": {"host_band_gap_eV": 2.34, "stable_charges": null, "transition_levels": [{"charges": "+4/+2", "above_valence_band_eV": null, "below_conduction_band_eV": null}, {"charges": "+2/-2", "above_valence_band_eV": null, "below_conduction_band_eV": null}]}, "structure": {"cell": {"a": 6.999, "b": 9.562, "c": 6.533}, "sites": [["Ca", "4c", 0.0908, 0.25, 0.4681], ["Hf", "4a", 0, 0, 0], ["S", "4c", 0.4672, 0.25, 0.622], ["S", "8d", 0.1911, 0.5616, 0.6841]], "relaxed_in": "r²SCAN", "starting_structure": "a calculated one from the Materials Project"}, "ground_state": {"method": "r²SCAN", "program": "our DFT code", "energy_above_hull_meV_per_atom": 30, "magnetic_order": "none"}, "notes_on_the_results": {"notes": ["VASP then ran HSE06 on six of the defect's structures and on the perfect cell, with the atoms held. Those are the states that were stable in r²SCAN or might become so, and the hybrid hasn't tested any other charge. The valence-band top is the perfect cell's highest level, moved by r²SCAN's step from its k-point to the true top, and the gap of 2.3 eV is HSE06's by our DFT code. These values leave out spin–orbit coupling, which narrows the ground state's gap by 0.06 eV.", "As the Fermi level rises through the gap, the defect's charge seems to go from +4 to +2, then −2. (+4/+2) isn't settled: at a charge of +3, its electron might trap itself in so polar a crystal, and no distortion that would trap it was calculated. Whatever that state's energy, the charges +4 and +2 cross 0.17 eV above the valence-band top and 2.17 eV below the conduction-band bottom. The charge of +2 may not be stable at all, since the state at a charge of +3 may lie lower. (+2/−2) isn't settled: at a charge of +1, its electron might trap itself in so polar a crystal, and no distortion that would trap it was calculated. Whatever that state's energy, the charges +2 and 0 cross 0.87 eV above the valence-band top and 1.47 eV below the conduction-band bottom. The charge of −2 may not be stable at all, since the state at a charge of +1 may lie lower.", "Counting from the valence-band top, the study from r²SCAN's energies, in the same gap, has (+4/+2) unsettled at 0.08 eV; (+2/−2) unsettled at 0.68 eV.", "At a charge of −2, its 8 nearest S (at first 2.81 to 3.37 Å away) move by up to 0.2 Å outwards and 0.1 Å inwards. At a charge of +2, one S atom nearby moves 2.8 Å, into the empty site, and then has 2 S at 2.07 Å. At a charge of +4, one S atom nearby moves 2.0 Å, and then has 2 S at 2.11 Å, and 5 atoms have between them formed 3 S–S bonds of 2.11 Å.", "These further numbers aren't settled. By HSE06's own states, at +4, +2, 0, −1 and −2, (+2/−2) lies 0.77 eV above the valence-band top.", "The study in r²SCAN has these doubts, which the hybrid hasn't tested. With the Fermi level at the valence-band top, Hf on Ca's site and a distant vacancy of Hf together cost 0.7 eV less, so there this vacancy may turn into such a pair."]}, "run_times": {"this_property": ["Our DFT code, r²SCAN single point (20 atoms, 24 k-points): 15 s on 4 vCPUs (AMD EPYC).", "Our DFT code, HSE06 single point with band energies (20 atoms, 24 k-points, bands at 4 k-points): 3.3 min on 16 vCPUs (AMD EPYC).", "Our DFT code, r²SCAN single point with band energies (20 atoms, 54 k-points, bands at 4 k-points): 21 s on 4 vCPUs (AMD EPYC).", "Our DFT code, r²SCAN DFPT Γ-point phonons, permittivity and Born charges with their ground state (20 atoms, 36 k-points, further k-points of its own for the field's response): 2.5 min on 16 vCPUs (AMD EPYC).", "pydefect, finite-size charge corrections, 60 runs: 2 to 7 s each on 4 vCPUs (AMD EPYC), summing to 3.0 min.", "Its runs, timed or not, include those on the perfect crystal, and the semilocal search for the defect's structures."]}}